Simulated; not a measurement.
{"formula": "NiB2S4O16", "space_group": "C2/c", "property": "electric field gradients and quadrupole couplings", "method": {"name": "r²SCAN+U (U = 2.4 eV on Ni)", "program": "our DFT code", "known_error": "In our tests on 74 crystals, none a known magnet or with a U, 83 quadrupole couplings lay typically 10% from the measured ones, but small ones can be far off, and in four salts with nearly degenerate d orbitals Fe's Mössbauer splittings were mostly 1.6 to 3 times too large."}, "notes": ["The gradients are for atoms at rest. Vzz is the tensor's principal value of largest size. A coupling is the size of eQVzz/h, for the isotope's tabulated quadrupole moment Q (Stone, IAEA, INDC(NDS)-0833, 2021). A site's number counts its element's sites in the structure's order.", "The gradient at Ni is less sure than the known error says. In our repeats of gradients over 0.3 × 10²¹ V/m² that passed our other checks, our DFT code's and VASP's sizes differed by over a quarter at 17 of 48 sites of Ni and 12 of 44 of Ir, against 4% of all others.", "The gradients are those of the magnetic state, whose order, uneven filling of the orbitals or slight distortion can give a site a gradient or an asymmetry that the structure's symmetry forbids. Where it makes a site's atoms differ, the largest is given. An NQR line leaves out the hyperfine field of that order, which would split it.", "The remaining notes are on the crystal's structure and ground state.", "In our tests on oxides of divalent Mn or Ni, the gap in r²SCAN with a U was mostly too narrow, by up to 1.8 eV.", "r²SCAN+U can choose the wrong magnetic order, or give one to a crystal that really has none."], "caution": "The crystal's structure or ground state is in some doubt; see the notes after the results.", "structure": {"cell": {"a": 17.352, "b": 5.306, "c": 14.43, "beta": 125.8}, "sites": [["Ni", "4e", 0, 0.0917, 0.25], ["B", "8f", 0.2317, 0.2249, 0.1249], ["S", "8f", 0.1308, 0.0733, 0.6685], ["S", "8f", 0.1339, 0.4149, 0.9066], ["O", "8f", 0.0753, 0.289, 0.6092], ["O", "8f", 0.0767, 0.3628, 0.3737], ["O", "8f", 0.0852, 0.1767, 0.8709], ["O", "8f", 0.0938, 0.1043, 0.21], ["O", "8f", 0.15, 0.072, 0.0923], ["O", "8f", 0.1956, 0.447, 0.8641], ["O", "8f", 0.2036, 0.4196, 0.0366], ["O", "8f", 0.2333, 0.1431, 0.7693]], "relaxed_in": "r²SCAN+U (U = 2.4 eV on Ni)", "starting_structure": "a calculated one from the Open Quantum Materials Database"}, "values": {"sites": {"Ni": {"Vzz_1e21_V_per_m2": -3.17, "asymmetry": 0.07, "isotope": "61Ni", "quadrupole_coupling_size_MHz": 12.4, "highest_NQR_line_MHz": 6.21}, "B": {"Vzz_1e21_V_per_m2": 0.35, "asymmetry": 0.42, "Vzz_axis": "at 84° to its shortest bond (to O)", "isotope": "11B", "quadrupole_coupling_size_MHz": 0.347, "highest_NQR_line_MHz": 0.179}, "S1": {"Vzz_1e21_V_per_m2": -6.34, "asymmetry": 0.59, "isotope": "33S", "quadrupole_coupling_size_MHz": 10.6, "highest_NQR_line_MHz": 5.62}, "S2": {"Vzz_1e21_V_per_m2": -4.75, "asymmetry": 0.69, "isotope": "33S", "quadrupole_coupling_size_MHz": 7.97, "highest_NQR_line_MHz": 4.29}, "O1": {"Vzz_1e21_V_per_m2": 11.8, "asymmetry": 0.2, "isotope": "17O", "quadrupole_coupling_size_MHz": 7.32, "highest_NQR_line_MHz": 2.18}, "O2": {"Vzz_1e21_V_per_m2": 14.0, "asymmetry": 0.11, "isotope": "17O", "quadrupole_coupling_size_MHz": 8.7, "highest_NQR_line_MHz": 2.6}, "O3": {"Vzz_1e21_V_per_m2": 14.0, "asymmetry": 0.07, "isotope": "17O", "quadrupole_coupling_size_MHz": 8.68, "highest_NQR_line_MHz": 2.6}, "O4": {"Vzz_1e21_V_per_m2": 13.9, "asymmetry": 0.14, "isotope": "17O", "quadrupole_coupling_size_MHz": 8.62, "highest_NQR_line_MHz": 2.58}, "O5": {"Vzz_1e21_V_per_m2": 16.6, "asymmetry": 0.42, "isotope": "17O", "quadrupole_coupling_size_MHz": 10.3, "highest_NQR_line_MHz": 2.99}, "O6": {"Vzz_1e21_V_per_m2": 16.2, "asymmetry": 0.33, "isotope": "17O", "quadrupole_coupling_size_MHz": 10.0, "highest_NQR_line_MHz": 2.95}, "O7": {"Vzz_1e21_V_per_m2": 16.5, "asymmetry": 0.33, "isotope": "17O", "quadrupole_coupling_size_MHz": 10.2, "highest_NQR_line_MHz": 3.01}, "O8": {"Vzz_1e21_V_per_m2": 16.3, "asymmetry": 0.47, "isotope": "17O", "quadrupole_coupling_size_MHz": 10.1, "highest_NQR_line_MHz": 2.91}}}, "ground_state": {"method": "r²SCAN+U", "program": "our DFT code", "energy_above_hull_meV_per_atom": 0, "magnetic_order": "ferromagnetic", "kind_of_order_is_decided_in_this_method": false}, "notes_on_the_results": {"notes": ["By Löwdin's projections, B's p orbital along the axis of Vzz holds 0.55 electrons, and the two across it 0.57 each on average. These counts move charge from anions to cations, so they compare only between sites with like neighbours, and to about 0.03 electron. In our tests an imbalance of under 0.2 electron followed the gradient poorly.", "The remaining notes are on the crystal's structure and ground state.", "The magnetic order is undecided, since the lowest states are too close to rank with confidence.", "The gap depends on the order: in r²SCAN+U and on the same k-points, another state, with opposed spins and no net moment, has a gap that is 0.12 eV wider."]}, "run_times": {"this_property": ["Our DFT code, r²SCAN+U single point with electric field gradients (46 atoms, 120 k-points, spin-polarised): 92 s on 16 vCPUs (AMD EPYC).", "Our DFT code, r²SCAN+U single point (46 atoms, 120 k-points, spin-polarised): 2.1 min on 16 vCPUs (AMD EPYC).", "Together these used 58 vCPU-minutes."]}}